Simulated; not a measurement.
{"formula": "AuI", "space_group": "P4_2/ncm", "property": "relaxed structure and ground state", "method": {"name": "MS2", "program": "VASP 6.6.1", "in_general": "The crystal is relaxed with density functional theory in VASP, a plane-wave PAW code, using MS2, a meta-GGA functional, with spin. DFT starts from a learned potential's guess (PET-MAD or PET-OMat) where that lies near the starting structure, and from the starting structure too where the guess goes far. A few collinear magnetic orders are tried wherever a moment survives, and the relaxation keeps the starting symmetry unless such an order lowers it. All this is at 0 K, for perfectly ordered crystals, without zero-point energy, spin–orbit coupling, a Hubbard U or long-range dispersion forces. VASP gives the energies, forces and stresses, and our own optimiser moves the atoms and the cell, with the stress corrected for the finite cutoff. In our tests, runs on one structure settled in states up to 0.17 eV per atom apart, and volumes were up to 8% too small.", "caveats": ["Spin–orbit coupling, which is left out, may narrow this gap. In our tests on 207 iodides, pooled over methods from PBE and r²SCAN to hybrids and G₀W₀, it took 0.2 eV off the gap in the median, and up to 0.5."]}, "values": {"volume_Å3_per_atom": 32.84, "density_g_per_cm3": 8.19, "formation_energy_eV_per_atom": 0.038, "band_gap_eV": 1.46, "least_direct_gap_eV": 1.82, "magnetic_order": "none"}, "structure": {"origin_choice": 2, "cell": {"a": 4.216, "c": 14.776}, "sites": [["Au", "4c", 0, 0, 0.5], ["I", "4e", 0.25, 0.25, 0.1457]], "relaxed_in": "MS2", "starting_structure": "a measured one from the Crystallography Open Database", "before_relaxation": {"space_group": "P4_2/ncm", "origin_choice": 2, "cell": {"a": 4.35, "c": 13.73}, "sites": [["Au", "4c", 0, 0, 0.5], ["I", "4e", 0.25, 0.25, 0.153]]}}, "measured": ["Measured at an unlisted temperature: a = 4.350 Å and c = 13.730 Å (Wyckoff, Crystal Structures, volume 1, 1963; COD 9008986). The relaxed volume is 1.1% larger. In the measured cell, the relaxed fractional coordinates put every atom within 0.10 Å of its measured place. One Au atom's 4 nearest Au in the measured crystal lie at a mean of 3.08 Å, and in the relaxed one the same atoms lie at a mean of 2.98 Å. Either the calculation or the measurement may be at fault, since published coordinates are often much less sure than the cell."], "notes_on_the_results": {"notes": ["Relaxed AuI: space group P4_2/ncm, 8 atoms in the primitive cell, 32.84 Å³ per atom, 8.19 g/cm³", "Neighbours: Au has 2 I at 2.62 Å (180° apart) and 4 Au at 2.98 Å. I has 2 Au at 2.62 Å (69° apart).", "The strongest bonds, judged by their lengths, form layers, and the shortest contact between those is I–I at 4.29 Å.", "Formation energy: 0.038 eV per atom, from fcc Au (space group Fm-3m) and solid I₂ (space group Cmce).", "Magnetism: no moments survive from a start with parallel spins.", "Band gap (MS2): 1.46 eV, indirect, from Γ to a point near k = (0.45, 0, 0). The least direct gap is 1.82 eV, at a point near k = (0.42, 0.42, 0.5). Spin–orbit coupling, which is left out, may narrow this gap. In our tests on 207 iodides, pooled over methods from PBE and r²SCAN to hybrids and G₀W₀, it took 0.2 eV off the gap in the median, and up to 0.5. Here k is in the reciprocal axes of the conventional cell."]}, "run_times": {"this_calculation": ["VASP, MS2 single point (8 atoms, 18 k-points, spin-polarised, light settings): 3.1 min on 4 vCPUs (AMD EPYC).", "The learned potential PET-OMat, finite-difference Hessian to precondition DFT's relaxation, 2 runs (8 atoms): 7 to 11 s each on 4 vCPUs.", "VASP, MS2 relaxation (8 atoms, 18 k-points, 5 steps): 4.2 min on 4 vCPUs (Intel Xeon).", "VASP, MS2 relaxation (8 atoms, 72 k-points, 3 steps): 3.1 min on 16 vCPUs (AMD EPYC).", "VASP, MS2 single point with band energies (8 atoms, 32 k-points, bands at 87 k-points): 11 min on 4 vCPUs (AMD EPYC).", "Together these used 2.1 vCPU-hours."]}}